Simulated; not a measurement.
{"series": "Ions by the loss of Me from MMe3(OAc), in the gas", "what_changes": "the central atom, M", "about": "These values are gathered from the members' own records, and the series may have further members that aren't given here. A pair of members is compared in the methods that have both. The methods disagree on it if two put it in opposite orders, each by more than any stated margin, and it's otherwise too close to tell if one is within that margin. Signs are counted likewise. A percentage is null where the mean size is within the margin. Agreement between methods doesn't show that they're right.", "quantities": [{"quantity": "the threshold at 0 K of dissociative attachment, with the electron on what is lost, in eV", "methods_and_checks": ["A threshold is the least energy that an electron has to bring for the parts at rest, with no barrier or resonance calculated, and a negative one means that the step gives out energy. Single points in PySCF, in a triple-zeta basis with diffuse functions (quadruple zeta for CCSD(T)), on ωB97X-D3(BJ) structures, with a shared spin–orbit shift and, unless the value is vertical, zero-point energy. A member may never have been made. Each ion has the lowest form that any start reached. Other isomers weren't searched for, and may lie lower. Thresholds of attachment aren't checked against measurements."], "members": [{"member": "e⁻ + SiMe3(OAc) → SiMe2(OAc) + CH3⁻", "ωB97M-V": 3.91, "PBE0-D3(BJ)": 3.88, "r²SCAN-D4": 3.75, "B2GP-PLYP-D3(BJ)": 3.94, "CCSD(T)": 3.87}, {"member": "e⁻ + GeMe3(OAc) → GeMe2(OAc) + CH3⁻", "ωB97M-V": 3.43, "PBE0-D3(BJ)": 3.46, "r²SCAN-D4": 3.33, "B2GP-PLYP-D3(BJ)": 3.5}, {"member": "e⁻ + SnMe3(OAc) → SnMe2(OAc) + CH3⁻", "ωB97M-V": 2.93, "PBE0-D3(BJ)": 2.95, "r²SCAN-D4": 2.79, "B2GP-PLYP-D3(BJ)": 2.97}], "agreement": {"margin": 0.05, "all methods": {"on_each_member's_sign": {"agree": 3, "disagree": 0}, "on_each_pair's_order": {"agree": 3, "disagree": 0}}, "PBE0-D3(BJ) against ωB97M-V": {"on_each_member's_sign": {"agree": 3, "disagree": 0}, "on_each_pair's_order": {"agree": 3, "disagree": 0}, "mean_difference": 0.00667, "mean_absolute_difference_as_percent_of_the_mean_size": 0.8, "mean_absolute_difference_in_changes_between_members_as_percent_of_their_mean_size": 6.1}, "r²SCAN-D4 against ωB97M-V": {"on_each_member's_sign": {"agree": 3, "disagree": 0}, "on_each_pair's_order": {"agree": 3, "disagree": 0}, "mean_difference": -0.133, "mean_absolute_difference_as_percent_of_the_mean_size": 3.9, "mean_absolute_difference_in_changes_between_members_as_percent_of_their_mean_size": 6.1}, "B2GP-PLYP-D3(BJ) against ωB97M-V": {"on_each_member's_sign": {"agree": 3, "disagree": 0}, "on_each_pair's_order": {"agree": 3, "disagree": 0}, "mean_difference": 0.0467, "mean_absolute_difference_as_percent_of_the_mean_size": 1.4, "mean_absolute_difference_in_changes_between_members_as_percent_of_their_mean_size": 4.1}}}, {"quantity": "the threshold at 0 K of dissociative ionisation, in eV", "methods_and_checks": ["A threshold is the least energy that an electron has to bring for the parts at rest, with no barrier or resonance calculated, and a negative one means that the step gives out energy. Single points in PySCF, in a triple-zeta basis with diffuse functions (quadruple zeta for CCSD(T)), on ωB97X-D3(BJ) structures, with a shared spin–orbit shift and, unless the value is vertical, zero-point energy. A member may never have been made. Each ion has the lowest form that any start reached. Other isomers weren't searched for, and may lie lower. The check that follows covers only the members that are marked as within it. On 16 measured thresholds of dissociative ionisation (of halomethanes, three hydrides and three carbonyls), ωB97M-V is off by a mean of 0.25 eV (2.1%), which passes the limit of 3% that was set beforehand, as do its trends."], "members": [{"member": "e⁻ + SiMe3(OAc) → SiMe2(OAc)⁺ + CH3 + 2 e⁻", "ωB97M-V": 9.13, "PBE0-D3(BJ)": 9.08, "r²SCAN-D4": 8.96, "B2GP-PLYP-D3(BJ)": 9.14, "CCSD(T)": 9.24}, {"member": "e⁻ + GeMe3(OAc) → GeMe2(OAc)⁺ (rearranged) + CH3 + 2 e⁻", "note": "GeMe2(OAc)⁺ has 1 new Ge–O contact at a bonding distance (1.91 Å). So this value isn't comparable with an intact ion's.", "ωB97M-V": 9.12, "PBE0-D3(BJ)": 9.04, "r²SCAN-D4": 8.92, "B2GP-PLYP-D3(BJ)": 9.11}, {"member": "e⁻ + SnMe3(OAc) → SnMe2(OAc)⁺ + CH3 + 2 e⁻", "ωB97M-V": 8.83, "PBE0-D3(BJ)": 8.72, "r²SCAN-D4": 8.59, "B2GP-PLYP-D3(BJ)": 8.77}], "agreement": {"margin": 0.05, "all methods": {"on_each_member's_sign": {"agree": 3, "disagree": 0}, "on_each_pair's_order": {"agree": 2, "disagree": 0, "too_close_to_tell": 1}}, "PBE0-D3(BJ) against ωB97M-V": {"on_each_member's_sign": {"agree": 3, "disagree": 0}, "on_each_pair's_order": {"agree": 2, "disagree": 0, "too_close_to_tell": 1}, "mean_difference": -0.08, "mean_absolute_difference_as_percent_of_the_mean_size": 0.9, "mean_absolute_difference_in_changes_between_members_as_percent_of_their_mean_size": 20.0}, "r²SCAN-D4 against ωB97M-V": {"on_each_member's_sign": {"agree": 3, "disagree": 0}, "on_each_pair's_order": {"agree": 2, "disagree": 0, "too_close_to_tell": 1}, "mean_difference": -0.203, "mean_absolute_difference_as_percent_of_the_mean_size": 2.3, "mean_absolute_difference_in_changes_between_members_as_percent_of_their_mean_size": 23.3}, "B2GP-PLYP-D3(BJ) against ωB97M-V": {"on_each_member's_sign": {"agree": 3, "disagree": 0}, "on_each_pair's_order": {"agree": 2, "disagree": 0, "too_close_to_tell": 1}, "mean_difference": -0.02, "mean_absolute_difference_as_percent_of_the_mean_size": 0.3, "mean_absolute_difference_in_changes_between_members_as_percent_of_their_mean_size": 23.3}}}, {"quantity": "the threshold at 0 K of dissociative attachment, with the electron on what remains, in eV", "methods_and_checks": ["A threshold is the least energy that an electron has to bring for the parts at rest, with no barrier or resonance calculated, and a negative one means that the step gives out energy. Single points in PySCF, in a triple-zeta basis with diffuse functions (quadruple zeta for CCSD(T)), on ωB97X-D3(BJ) structures, with a shared spin–orbit shift and, unless the value is vertical, zero-point energy. A member may never have been made. Each ion has the lowest form that any start reached. Other isomers weren't searched for, and may lie lower. Thresholds of attachment aren't checked against measurements."], "members": [{"member": "e⁻ + SiMe3(OAc) → SiMe2(OAc)⁻ (rearranged) + CH3", "note": "SiMe2(OAc)⁻ has 1 stretched or broken Si–O bond (3.96 Å). So this value isn't comparable with an intact ion's.", "ωB97M-V": 2.67, "PBE0-D3(BJ)": 2.62, "r²SCAN-D4": 2.52, "B2GP-PLYP-D3(BJ)": 2.66, "CCSD(T)": 2.63}, {"member": "e⁻ + GeMe3(OAc) → GeMe2(OAc)⁻ + CH3", "ωB97M-V": 1.54, "PBE0-D3(BJ)": 1.55, "r²SCAN-D4": 1.37, "B2GP-PLYP-D3(BJ)": 1.57}, {"member": "e⁻ + SnMe3(OAc) → SnMe2(OAc)⁻ (rearranged) + CH3", "note": "SnMe2(OAc)⁻ has 1 stretched or broken Sn–O bond (3.19 Å). So this value isn't comparable with an intact ion's.", "ωB97M-V": 0.79, "PBE0-D3(BJ)": 0.77, "r²SCAN-D4": 0.56, "B2GP-PLYP-D3(BJ)": 0.71}], "agreement": {"margin": 0.05, "all methods": {"on_each_member's_sign": {"agree": 3, "disagree": 0}, "on_each_pair's_order": {"agree": 3, "disagree": 0}}, "PBE0-D3(BJ) against ωB97M-V": {"on_each_member's_sign": {"agree": 3, "disagree": 0}, "on_each_pair's_order": {"agree": 3, "disagree": 0}, "mean_difference": -0.02, "mean_absolute_difference_as_percent_of_the_mean_size": 1.6, "mean_absolute_difference_in_changes_between_members_as_percent_of_their_mean_size": 3.2}, "r²SCAN-D4 against ωB97M-V": {"on_each_member's_sign": {"agree": 3, "disagree": 0}, "on_each_pair's_order": {"agree": 3, "disagree": 0}, "mean_difference": -0.183, "mean_absolute_difference_as_percent_of_the_mean_size": 11.0, "mean_absolute_difference_in_changes_between_members_as_percent_of_their_mean_size": 4.3}, "B2GP-PLYP-D3(BJ) against ωB97M-V": {"on_each_member's_sign": {"agree": 3, "disagree": 0}, "on_each_pair's_order": {"agree": 3, "disagree": 0}, "mean_difference": -0.02, "mean_absolute_difference_as_percent_of_the_mean_size": 2.4, "mean_absolute_difference_in_changes_between_members_as_percent_of_their_mean_size": 5.9}}}]}